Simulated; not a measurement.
{"fragment": "SiCl2OCH3", "formula": "SiCH3OCl2", "face": "NbSi₂(10-12)", "about": "Part of a network of reactions for the thermal atomic layer deposition of NbSi2 on itself. The slab was cut from the crystal at rev-vdW-DF2's lattice (a = 4.810, c = 6.607 Å), and is 7.6 Å thick, with its lowest 52% of atoms held and Si outermost. In rev-vdW-DF2 it had the lowest surface energy, by only 1 to 3%, of 24 endings of 6 low-index faces that aren't polar, each in its smallest cell, at chemical potentials midway between those of the film's equilibria with its two neighbouring solids. In rev-vdW-DF2's tests of this slab with Cl, CO and an adatom, a finer k-mesh than the energies' moved an energy of adsorption by up to 0.006 eV (0.5%), a wider cell (where the site was the same) by 0.01 eV (1.0%), and more held layers by 0.03 eV (2.5%), where the percentages are of those energies' mean size.", "method": "Plane-wave PAW DFT. rev-vdW-DF2 made the structures and vibrations, from starts that learned potentials proposed, and r²SCAN+rVV10, optB88-vdW and RPBE are single points on those structures. optB88-vdW is close kin to rev-vdW-DF2, so their agreement shows little, and RPBE has no dispersion, so it binds large fragments too weakly. A star marks what is adsorbed. Each fragment is alone in its cell on a clean face, where a film that grows is crowded and rough. Energies are electronic, with no zero-point energy unless they say so. The slab is Nb27Si60, with its lowest 45 atoms held, in a cell of 1.53 nm² by 25 Å, with a dipole correction. Its k-mesh is 2×2 shifted for structures and 3×3 shifted for energies, which are extrapolated from a Gaussian smearing of 0.2 eV. Each energy had a search for lower electronic states. rev-vdW-DF2's also tested for a magnet, and the other methods have spin only where it found one. Free molecules and solids were relaxed in rev-vdW-DF2 too, in cells and meshes of their own, and each method has one cutoff for them and the slab. Atoms count as bonded within 1.22 times the sum of their covalent radii plus 0.1 Å, and hollows of different stacking aren't told apart. Wavenumbers are with the slab held still, so by the reduced mass the stretch of a bond to one of its atoms is too low, by up to about half where that atom is much the lighter.", "search": "The learned potential PET-MAD relaxed 112 starts, which were made by docking it at random sites. It then tried 96 changes to the lowest. Another learned potential relaxed 144 more starts. DFT relaxed 5 of the proposed structures.", "known_errors": ["Against 9 binding energies of H, O and small molecules on Ru, Rh and Ir, derived from measurements, the mean absolute error was 0.33 eV (29% of the mean size) in rev-vdW-DF2, 0.49 (43%) in r²SCAN+rVV10, 0.33 (29%) in optB88-vdW and 0.29 (25%) in RPBE. In rev-vdW-DF2, all of them were too strong. RPBE's error is mostly that of NH₃ and two alkanes, which it binds too weakly or not at all. In rev-vdW-DF2, 7 differences between them of over 0.2 eV (0.61 on average) were 25% off, and 100% had the right sign. So rev-vdW-DF2 missed our pass mark (0.2 eV and 25%, with differences under 50% off and 85% right in sign). Trends between faces are barely tested. No measured case had a halogen, a precursor or a large ligand, or was on Mo or a compound.", "A random 75 early fragments were searched again, about three times as hard and from another seed. In rev-vdW-DF2 that found a state over 0.1 eV lower (3% of a mean formation energy) in 6 of them, by at most 0.8 eV. The larger ones among them had had about 50 to 65 starts on PET-MAD, where later ones have 112."], "first_starts_that_became_something_else_on_PET-MAD": {"SiClOCH3* + Cl*": 18, "SiOCH3* + 2 Cl*": 3}, "formation_energy_eV": {"reaction": "CH4(g) + H2O(g) + SiH4(g) + 2 HCl(g) → SiCl2OCH3* + 4.5 H2(g)", "rev-vdW-DF2": -2.68, "r²SCAN+rVV10": -2.72, "optB88-vdW": -2.79, "RPBE": -1.21, "range": "1.58 eV, 67% of their mean size (0.11 eV without RPBE)", "signs": "agree"}, "in_rev-vdW-DF2": {"bonded": "O to 1 Si; Si to 1 Nb and 1 Si", "bonds_to_the_slab_Å": {"O5–Si(s)": [1.81], "Si6–Nb(s)": [2.61], "Si6–Si(s)": [2.68]}, "own_bonds_Å": {"C1–H2": 1.1, "C1–H3": 1.1, "C1–H4": 1.1, "C1–O5": 1.46, "O5–Si6": 1.82, "Si6–Cl7": 2.09, "Si6–Cl8": 2.1}, "bader_charge_e": -0.66, "bader_charges_e": {"C1": 0.41, "H2": 0.05, "H3": 0.06, "H4": 0.05, "O5": -1.44, "Si6": 1.69, "Cl7": -0.74, "Cl8": -0.75}, "work_function_eV": {"clean": 4.98, "with_it": 4.83}, "d_band_centre_of_the_bonded_atoms_when_clean_eV": 0.64, "largest_move_of_a_slab_atom_Å": 0.19, "poses_and_their_eV_above_it_on_the_structures_mesh": [["O to 1 Si; Si to 1 Nb and 1 Si", 0.0], ["O to 1 Si; Si to 1 Nb and 1 Si", 0.08], ["O to 1 Si; Si to 1 Nb and 1 Si; Cl to 1 Nb", 0.1], ["O to 1 Nb; Si to 2 Nb and 1 Si", 0.33], ["O to 1 Si; Si to 1 Nb and 1 Si; Cl to 1 Nb", 0.33]], "structure_Å": "C1 0.00 0.00 2.71; H2 0.09 -1.04 2.37; H3 -0.54 0.05 3.67; H4 0.99 0.47 2.79; O5 -0.79 0.72 1.72; Si6 -1.61 2.35 1.77; Cl7 -2.93 2.04 3.36; Cl8 -0.05 3.40 2.72; Si(s) -0.79 0.59 -0.08; Nb(s) -2.33 2.62 -0.72"}, "run_times": ["a search for a fragment's poses with the learned potential PET-MAD (95 atoms): 584 s on 16 vCPUs (AMD EPYC).", "relaxations with a learned potential, and not DFT (95 atoms): 22 s on one shared H100.", "rev-vdW-DF2 relaxation of a slab, 6 runs (87 to 95 atoms): 33 to 537 s each on 16 vCPUs (AMD EPYC, Intel Xeon).", "rev-vdW-DF2 single point on a slab, with a search for lower electronic states, 3 runs (87 to 95 atoms): 16 to 346 s each on 16 vCPUs (AMD EPYC).", "r²SCAN+rVV10 single point on a slab, with a search for lower electronic states, 2 runs (87 to 95 atoms): 89 to 500 s each on 16 vCPUs (AMD EPYC, Intel Xeon).", "optB88-vdW single point on a slab, with a search for lower electronic states, 2 runs (87 to 95 atoms): 48 to 102 s each on 16 vCPUs (AMD EPYC, Intel Xeon).", "RPBE single point on a slab, with a search for lower electronic states, 2 runs (87 to 95 atoms): 24 to 38 s each on 16 vCPUs (AMD EPYC).", "rev-vdW-DF2 force constants of an adsorbate by finite differences in the DFT code, 2 runs (95 atoms): 318 to 395 s each on 16 vCPUs (AMD EPYC)."]}